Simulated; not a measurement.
{"material": "amorphous Ga₀.₈La₀.₂O₁.₅ on 4H-SiC", "family": "amorphous insulators on GaN and silicon carbide", "design": {"channel": "4H-SiC", "host": "Ga", "guest": "La", "share": 0.2, "nitrogen": 0}, "what": "one cell of amorphous Ga₀.₈La₀.₂O₁.₅", "formula": "Ga37La9O69", "method": "Quenched from the melt with the learned potential PET-MAD, which also gave the vibrations, and relaxed with its cell in r²SCAN (our DFT code). The gap with vibrations is from one snapshot, so its difference from the gap at rest is noisy. A gap is at Γ. It passes over one filled level for every 20 anions, and up to as many empty ones that are spread over fewer than ten atoms. The optical permittivity is from r²SCAN in VASP.", "check_against_measurements": {"summary": "Barriers for holes were compared with 18 photoemission values from three groups, mostly of simple oxides on GaN. A change of insulator within one group's values was 0.63 eV off, against 1.03 eV for predicting no change, but among the metal oxides alone it was hardly better than predicting no change. Barriers for electrons failed the same check (1.6 eV off, no better than no change), and oxynitrides, the interface's own dipole and the other properties are unchecked.", "properties": {"barrier for holes": {"bar": "missed, with an error in a change of 0.63 eV, where 0.5 was allowed and predicting no change gives 1.03", "least_change_taken_as_resolved": "0.65 eV"}}, "failed": {"barrier for electrons": "an error in a change of 1.63 eV, against a bar of 0.50 and 1.60 for predicting no change"}}, "known_limit": "Against 12 measured cases on GaN and SiC, ten of this method's conduction edges were within about 0.8 eV, as often high as low. MgO's was about 3 eV too low, and that of an oxide of Al and Ti 1.5 eV too high. So a change in the barrier for electrons between insulators was no better than predicting none.", "caveats": ["By our own rule, a cell is partly crystallised if its cations' strongest Bragg peak is over half a perfect crystal's. Glassy ones have 0.15 to 0.4 of it, and some lie between.", "The hybrid's gaps of these glasses can miss those of real films by about 2 eV either way. Silica's is 9.9 eV against a measured 8.9 (Afanas'ev and Stesmans, 2000), and MgO's barriers on GaN are 2.3 eV for holes and 0.1 for electrons, against a measured 1.2 and 2.8 (Supardan and colleagues, 2019)."], "quench_ps": 14.1, "partly_crystallised": false, "density_g_cm3": 5.225, "optical_permittivity_zz": 3.546, "gap_ev": {"r2scan": 3.079, "hse06": 4.178, "dielectric_dependent_pbe0": 5.227, "dielectric_dependent_pbe0_with_vibrations": 4.931}, "cations": {"Ga": {"anions_around": 4.297, "median_bond_angstrom": 1.872}, "La": {"anions_around": 7.222, "median_bond_angstrom": 2.495}}, "largest_force_left_ev_angstrom": 0.057, "structure_from_learned_potential": {"lattice_angstrom": [[11.632, 0.0, 0.0], [0.0, 11.632, 0.0], [0.0, 0.0, 11.632]], "sites_fractional": [["O", 0.7243, 0.4215, 0.7118], ["O", 0.8018, 0.4368, 0.4522], ["O", 0.2124, 0.9795, 0.1497], ["O", 0.5643, 0.4179, 0.525], ["Ga", 0.6991, 0.5406, 0.9631], ["O", 0.0415, 0.8409, 0.8779], ["O", 0.6514, 0.6426, 0.4853], ["Ga", 0.3827, 0.2773, 0.7841], ["Ga", 0.809, 0.1674, 0.5832], ["Ga", 0.2279, 0.2076, 0.4631], ["O", 0.883, 0.0399, 0.6505], ["Ga", 0.599, 0.3263, 0.6724], ["Ga", 0.2556, 0.9654, 0.5617], ["O", 0.0853, 0.1791, 0.5263], ["Ga", 0.4761, 0.1805, 0.2235], ["O", 0.1768, 0.9823, 0.7034], ["Ga", 0.2578, 0.5149, 0.437], ["Ga", 0.6962, 0.7203, 0.1719], ["Ga", 0.842, 0.3631, 0.8155], ["Ga", 0.9929, 0.1733, 0.3976], ["O", 0.4414, 0.2851, 0.6349], ["O", 0.8031, 0.8858, 0.8583], ["O", 0.6368, 0.9614, 0.698], ["O", 0.6585, 0.1911, 0.6119], ["Ga", 0.258, 0.1169, 0.067], ["Ga", 0.6561, 0.4972, 0.4263], ["O", 0.1699, 0.6365, 0.7384], ["O", 0.3399, 0.0272, 0.9699], ["O", 0.0482, 0.7521, 0.2876], ["O", 0.1335, 0.215, 0.0414], ["O", 0.5979, 0.4349, 0.0192], ["Ga", 0.9112, 0.2189, 1.0], ["O", 0.1844, 0.5336, 0.2797], ["La", 0.422, 0.861, 0.092], ["La", 0.0533, 0.1574, 0.73], ["O", 0.9369, 0.9191, 0.0872], ["Ga", 0.3353, 0.5107, 0.9757], ["Ga", 0.3109, 0.5577, 0.721], ["O", 0.3875, 0.4903, 0.1336], ["O", 0.6115, 0.2135, 0.1319], ["O", 0.6261, 0.0778, 0.957], ["O", 0.8057, 0.7589, 0.6647], ["O", 0.2864, 0.7468, 0.1686], ["O", 0.935, 0.5166, 0.2464], ["Ga", 0.8474, 0.4348, 0.5989], ["La", 0.5143, 0.049, 0.5461], ["O", 0.1817, 0.9282, 0.4273], ["O", 0.7627, 0.7695, 0.3011], ["O", 0.0603, 0.7859, 0.6286], ["O", 0.0001, 0.3182, 0.8491], ["La", 0.1805, 0.3411, 0.2106], ["Ga", 0.675, 0.819, 0.9287], ["Ga", 0.4122, 0.7549, 0.8361], ["La", 0.0999, 0.7837, 0.0974], ["O", 0.4962, 0.0222, 0.1882], ["La", 0.4606, 0.7144, 0.5171], ["O", 0.958, 0.0973, 0.9048], ["O", 0.2022, 0.1597, 0.3163], ["O", 0.9257, 0.6671, 0.4704], ["O", 0.0131, 0.3018, 0.3143], ["Ga", 0.6906, 0.8994, 0.3563], ["Ga", 0.0238, 0.6035, 0.3425], ["O", 0.2511, 0.1926, 0.8067], ["Ga", 0.7839, 0.9157, 0.6761], ["O", 0.7367, 0.0092, 0.2453], ["O", 0.5387, 0.2832, 0.8346], ["O", 0.7748, 0.2665, 0.9242], ["O", 0.8403, 0.4946, 0.907], ["O", 0.435, 0.6615, 0.7177], ["O", 0.3488, 0.2253, 0.1429], ["O", 0.3735, 0.6614, 0.9581], ["O", 0.3347, 0.5278, 0.5723], ["O", 0.9998, 0.0298, 0.3109], ["Ga", 0.1506, 0.8163, 0.759], ["Ga", 0.7823, 0.7218, 0.5099], ["Ga", 0.5471, 0.5073, 0.1579], ["Ga", 0.3003, 0.0257, 0.8155], ["O", 0.4897, 0.21, 0.3789], ["O", 0.5233, 0.8614, 0.8901], ["Ga", 0.0587, 0.6248, 0.6086], ["Ga", 0.0969, 0.3543, 0.9648], ["O", 0.9978, 0.6408, 0.0102], ["Ga", 0.6388, 0.0413, 0.1169], ["O", 0.6607, 0.8586, 0.0813], ["Ga", 0.9218, 0.5307, 0.0876], ["O", 0.2927, 0.351, 0.4246], ["O", 0.38, 0.8783, 0.5848], ["O", 0.4387, 0.0672, 0.7509], ["Ga", 0.8883, 0.0231, 0.1936], ["La", 0.9024, 0.675, 0.8251], ["O", 0.3827, 0.5981, 0.3672], ["Ga", 0.9318, 0.9471, 0.931], ["O", 0.965, 0.3697, 0.0698], ["O", 0.2871, 0.8521, 0.8348], ["La", 0.8243, 0.3366, 0.2675], ["O", 0.1084, 0.5539, 0.4779], ["O", 0.8634, 0.1668, 0.1389], ["O", 0.8918, 0.2883, 0.658], ["O", 0.3188, 0.1089, 0.5381], ["Ga", 0.4452, 0.328, 0.4775], ["O", 0.6315, 0.45, 0.278], ["O", 0.8387, 0.1782, 0.4287], ["O", 0.192, 0.4604, 0.0209], ["Ga", 0.1681, 0.0102, 0.2942], ["Ga", 0.6201, 0.2581, 0.9732], ["Ga", 0.5617, 0.0127, 0.8278], ["O", 0.341, 0.4383, 0.8282], ["O", 0.7841, 0.8894, 0.4898], ["O", 0.9428, 0.5354, 0.6749], ["La", 0.9903, 0.8602, 0.4492], ["O", 0.5477, 0.667, 0.1599], ["O", 0.7687, 0.5961, 0.0993], ["O", 0.5504, 0.8923, 0.4193], ["O", 0.6908, 0.6725, 0.8807], ["Ga", 0.3183, 0.6077, 0.2248]]}, "structure_after_r2scan": {"lattice_angstrom": [[11.848, 0.074, -0.104], [0.074, 11.382, -0.089], [-0.104, -0.089, 11.63]], "sites_fractional": [["O", 0.727, 0.4236, 0.7143], ["O", 0.7967, 0.4403, 0.4561], ["O", 0.2042, 0.9738, 0.1549], ["O", 0.561, 0.4217, 0.5263], ["Ga", 0.7012, 0.5411, 0.9571], ["O", 0.0452, 0.8426, 0.8823], ["O", 0.647, 0.6464, 0.4841], ["Ga", 0.3912, 0.2606, 0.7807], ["Ga", 0.8105, 0.1652, 0.5793], ["Ga", 0.2233, 0.2092, 0.4645], ["O", 0.8852, 0.0359, 0.649], ["Ga", 0.6016, 0.328, 0.6717], ["Ga", 0.2582, 0.9652, 0.5651], ["O", 0.0851, 0.1839, 0.5315], ["Ga", 0.4734, 0.1811, 0.2247], ["O", 0.177, 0.9786, 0.7032], ["Ga", 0.2545, 0.5184, 0.4298], ["Ga", 0.6948, 0.7215, 0.1693], ["Ga", 0.8466, 0.3591, 0.817], ["Ga", 0.9966, 0.1761, 0.3984], ["O", 0.446, 0.2821, 0.6327], ["O", 0.8053, 0.8875, 0.8577], ["O", 0.6352, 0.9667, 0.6992], ["O", 0.6624, 0.1924, 0.6046], ["Ga", 0.253, 0.1103, 0.0752], ["Ga", 0.6511, 0.4964, 0.4273], ["O", 0.1842, 0.6282, 0.737], ["O", 0.3347, 0.0227, 0.9753], ["O", 0.0447, 0.7636, 0.2945], ["O", 0.1333, 0.2112, 0.0389], ["O", 0.605, 0.4339, 0.0153], ["Ga", 0.9142, 0.2183, 0.0091], ["O", 0.1903, 0.5334, 0.2738], ["La", 0.4222, 0.8516, 0.0888], ["La", 0.0547, 0.1587, 0.7316], ["O", 0.9329, 0.9193, 0.0885], ["Ga", 0.3393, 0.5061, 0.9718], ["Ga", 0.3227, 0.5465, 0.717], ["O", 0.3958, 0.4854, 0.1278], ["O", 0.604, 0.2156, 0.1307], ["O", 0.6309, 0.0781, 0.9568], ["O", 0.8022, 0.7603, 0.6569], ["O", 0.2868, 0.7401, 0.1607], ["O", 0.9375, 0.5223, 0.2402], ["Ga", 0.8454, 0.4358, 0.6022], ["La", 0.5121, 0.0553, 0.5446], ["O", 0.177, 0.9226, 0.436], ["O", 0.752, 0.769, 0.3046], ["O", 0.0521, 0.7757, 0.6448], ["O", 0.0085, 0.3294, 0.839], ["La", 0.1676, 0.3401, 0.2111], ["Ga", 0.677, 0.8228, 0.9248], ["Ga", 0.4182, 0.7511, 0.8311], ["La", 0.0961, 0.7799, 0.1054], ["O", 0.4965, 0.0193, 0.1859], ["La", 0.4621, 0.7143, 0.5155], ["O", 0.9588, 0.1012, 0.9062], ["O", 0.1797, 0.1559, 0.322], ["O", 0.9171, 0.6741, 0.4644], ["O", 0.0095, 0.3125, 0.3238], ["Ga", 0.6851, 0.9071, 0.3552], ["Ga", 0.0108, 0.6149, 0.3454], ["O", 0.2512, 0.1923, 0.806], ["Ga", 0.7801, 0.9189, 0.678], ["O", 0.7334, 0.0133, 0.2448], ["O", 0.5474, 0.2792, 0.8306], ["O", 0.7808, 0.2673, 0.929], ["O", 0.8432, 0.4955, 0.9086], ["O", 0.441, 0.6544, 0.7124], ["O", 0.3381, 0.2195, 0.1571], ["O", 0.3866, 0.6575, 0.9536], ["O", 0.3338, 0.5162, 0.5663], ["O", 0.9939, 0.0238, 0.3173], ["Ga", 0.1525, 0.8141, 0.7656], ["Ga", 0.7757, 0.7282, 0.4981], ["Ga", 0.551, 0.5058, 0.1531], ["Ga", 0.2988, 0.0245, 0.8199], ["O", 0.487, 0.2133, 0.3806], ["O", 0.5252, 0.8624, 0.8862], ["Ga", 0.0719, 0.6139, 0.6173], ["Ga", 0.103, 0.3526, 0.9593], ["O", 0.995, 0.643, 0.007], ["Ga", 0.6348, 0.0414, 0.116], ["O", 0.6633, 0.8599, 0.0781], ["Ga", 0.9198, 0.5308, 0.0793], ["O", 0.2878, 0.3492, 0.4193], ["O", 0.3847, 0.8811, 0.5887], ["O", 0.4347, 0.0762, 0.7598], ["Ga", 0.8831, 0.0206, 0.1998], ["La", 0.9013, 0.6783, 0.8185], ["O", 0.3826, 0.5978, 0.3658], ["Ga", 0.9334, 0.9485, 0.9333], ["O", 0.9733, 0.3686, 0.0664], ["O", 0.2924, 0.8484, 0.8318], ["La", 0.8251, 0.3435, 0.272], ["O", 0.1099, 0.5664, 0.473], ["O", 0.8668, 0.1697, 0.1471], ["O", 0.8896, 0.2859, 0.6604], ["O", 0.317, 0.1101, 0.5372], ["Ga", 0.4379, 0.3355, 0.4798], ["O", 0.6326, 0.4509, 0.2768], ["O", 0.8444, 0.1808, 0.4279], ["O", 0.1982, 0.4599, 0.0164], ["Ga", 0.1579, 0.9998, 0.2998], ["Ga", 0.6262, 0.2593, 0.9722], ["Ga", 0.5609, 0.0165, 0.8279], ["O", 0.3504, 0.4296, 0.8262], ["O", 0.7789, 0.8997, 0.4876], ["O", 0.9491, 0.5333, 0.6723], ["La", 0.9858, 0.8677, 0.4714], ["O", 0.5485, 0.669, 0.1578], ["O", 0.7677, 0.596, 0.0966], ["O", 0.548, 0.8981, 0.4178], ["O", 0.6928, 0.6737, 0.8739], ["Ga", 0.3224, 0.6005, 0.2201]]}, "run_times": ["r²SCAN and HSE06 on the channel's crystal in our DFT code (8 atoms): 8 s on 16 vCPUs (Intel Xeon).", "melt, quench and vibrations of the glass with PET-MAD, 6 runs (115 atoms): 2,805 to 3,115 s each on 4 vCPUs (AMD EPYC).", "r²SCAN relaxation of the glass in our DFT code, 6 runs (115 atoms): 160 to 260 s each on 16 vCPUs (AMD EPYC, Intel Xeon).", "levels of the glass in our DFT code, once with HSE06 and twice with dielectric-dependent PBE0, 6 runs (115 atoms): 448 to 508 s each on 16 vCPUs (AMD EPYC).", "melt and quench of the insulator on the channel with PET-MAD, 10 runs (290 atoms): 1,436 to 1,788 s each on 16 vCPUs (AMD EPYC).", "r²SCAN relaxation of the stack in our DFT code, 10 runs (386 atoms): 267 to 905 s each on 16 vCPUs (AMD EPYC, Intel Xeon)."]}